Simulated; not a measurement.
{"material": "amorphous SiO₂/largely crystalline HfO₂ with an oxide layer of Hg", "family": "dipole layers between amorphous silica and largely crystalline hafnia", "design": {"dopant": "Hg", "codopant": null, "share": 50}, "added_cations_1e14_per_cm2": {"Hg": 7.26}, "method": "Learned potentials made this structure. NEP89 quenched the two films, and PET-MAD relaxed them, and then, with every mass set to 25 u, melted the middle of the stack at 5000 K, held it at 3200 K for 4.5 ps, cooled it to 1400 K in 9 ps and then to 100 K, and relaxed it. r²SCAN at 500 eV (PAW, Γ point, dipole correction) then relaxed it for up to 12 steps, towards 0.12 eV/Å. Atoms tagged 0 stayed where the potentials put them, and those tagged 2 moved as one body. The undoped stacks' and crystalline oxides' values were calculated beforehand in the DFT code, with the same PAW files. A threshold shift is the vacuum step of a blank, which is the same stack with a layer of HfO₂, less this stack's.", "check_against_measurements": "This method missed its check: for six elements, differences between mean shifts were 0.32 V off, where 0.25 was allowed and predicting no change gives 0.44. That supports a large change's direction, and not its size. The other quantities are unchecked. No measured shift was compared for Hg.", "limits": "There is no silicon channel, gate metal or fixed charge, and the layer was put at the interface by hand. The potentials have no explicit long-range electrostatics. PET-MAD's energies favour large dipoles more than r²SCAN's do, so it probably exaggerates differences between layers. The slab's free faces can set its gap. The melt's height is fixed by an assumed volume for each oxide, which the added thickness mostly repeats.", "note": "This is one small glass. Its step scatters from glass to glass by 0.6 to 1.2 V, depending on the layer, so only the mean of many is a prediction. A state's shares are as the DFT code divides it among the atoms, and another division would give other shares.", "zero_of_the_shifts": "The blank only adds HfO₂ to HfO₂, which should shift nothing, yet its vacuum step lies 0.26 ± 0.05 V from that of the stack with no layer, for an unknown cause. So the zero of these shifts is unsure by about that much, and those from the blank were mostly more negative than the measured ones.", "r2SCAN": {"vacuum_step_hafnia_less_silica_eV": -1.194, "slab_gap_eV": 2.627, "highest_filled_state_shares": {"Si": 0.0, "O": 0.87, "Hf": 0.03, "Hg": 0.1}, "lowest_empty_state_shares": {"Si": 0.02, "O": 0.5, "Hf": 0.03, "Hg": 0.45}, "threshold_shift_V": -0.073, "largest_force_left_eV_per_angstrom": 0.101, "dopants": {"Hg": {"effective_coordination_number": 2.02, "oxygen_bond_angstrom": 1.995, "share_of_its_oxygens_on_Si": 0.64, "share_of_its_oxygens_on_Hf": 0.36}}, "Si_O_Si_bridges": 43, "oxygens_on_one_Si": 10, "O_O_bonds": 0}, "structure_from_the_learned_potentials": {"cell_angstrom": [10.5, 10.5, 29.0], "elements": "Si O Si O O O O O O Si O O Si O O O Si O O O Si O O O Si O O O O O Si O Si Si Si Si Si Si O O O O O Si Si O O O Si O O Si O Si Si O O Si O Si O O O O Si O O O O O Si O O O O Hf O O O O Hf O O Hf O Hf Hf O O O O O Hf O Hf O Hf O Hf Hf Hf O Hf O Hf O Hf O Hf O O Hf O O Hf O Hf O O O O O O Hf Hf Hf Hf O O O O Hf O O O O O O O O O Hf O O Hg O Hg Hg Hg O Hg O Hg O Hg O O O Hg O", "tags": "1101011001111011100000001111101011110001110010010010100110011011100100011222211212221212111121121112121222112221121122111211122112222222111122121111111111111111", "positions_angstrom": [[10.362, 1.819, 12.632], [2.148, 3.976, 18.168], [9.562, 9.841, 6.421], [10.462, 6.064, 10.738], [8.583, 8.67, 5.813], [1.141, 2.75, 12.25], [10.164, 0.646, 11.518], [3.155, 3.699, 7.976], [9.185, 4.072, 5.716], [5.163, 4.097, 11.162], [2.606, 9.808, 10.317], [0.038, 8.58, 11.31], [8.254, 8.117, 9.391], [2.905, 9.26, 7.708], [4.303, 7.875, 9.647], [5.548, 3.49, 9.679], [2.932, 8.691, 9.229], [1.441, 1.63, 7.412], [7.373, 2.01, 5.895], [2.531, 6.176, 7.426], [7.741, 3.559, 6.347], [5.068, 5.57, 7.706], [2.299, 7.861, 5.485], [6.284, 1.317, 8.167], [3.267, 10.329, 11.716], [1.625, 2.893, 9.771], [9.759, 7.791, 8.909], [6.355, 3.5, 12.146], [8.539, 9.514, 12.868], [8.574, 0.166, 7.438], [5.676, 8.469, 15.509], [7.752, 3.458, 8.003], [4.063, 6.654, 10.721], [6.774, 2.61, 9.024], [7.839, 3.142, 11.506], [9.391, 9.723, 11.489], [7.122, 0.737, 6.911], [2.515, 6.272, 5.808], [0.587, 4.054, 7.431], [4.73, 9.717, 11.789], [8.924, 2.659, 12.589], [3.347, 5.512, 9.803], [2.121, 0.061, 5.508], [1.067, 1.28, 5.843], [8.912, 5.858, 11.218], [4.037, 5.784, 5.331], [10.129, 0.573, 5.508], [1.746, 7.607, 9.425], [3.575, 5.255, 8.26], [0.416, 9.106, 6.932], [8.395, 4.427, 10.705], [7.108, 8.424, 6.512], [2.372, 10.213, 13.053], [5.492, 5.781, 6.145], [1.964, 9.177, 6.382], [8.338, 9.538, 10.214], [5.91, 9.992, 14.945], [1.657, 3.068, 8.148], [7.347, 8.009, 8.071], [2.397, 2.717, 11.206], [7.925, 6.982, 10.523], [6.373, 9.893, 6.352], [5.337, 5.741, 11.258], [3.611, 3.788, 11.61], [0.327, 7.519, 10.099], [0.985, 2.749, 5.134], [1.237, 5.369, 5.26], [7.602, 2.058, 10.319], [6.233, 7.219, 5.879], [6.572, 4.59, 5.819], [0.334, 4.105, 5.831], [8.842, 5.911, 12.832], [0.594, 8.276, 16.043], [2.318, 8.183, 22.046], [0.555, 3.249, 23.861], [4.067, 7.069, 22.333], [5.813, 5.663, 21.847], [3.98, 1.552, 20.173], [1.415, 4.807, 14.575], [7.571, 0.442, 23.798], [5.814, 0.281, 19.731], [4.063, 3.253, 23.859], [0.562, 0.44, 23.804], [4.061, 1.818, 22.334], [4.332, 8.28, 16.373], [0.567, 7.066, 22.339], [9.299, 5.427, 19.632], [7.559, 3.252, 23.857], [7.649, 1.558, 20.158], [5.855, 9.402, 18.211], [9.27, 9.254, 18.134], [7.357, 4.351, 19.439], [9.309, 4.402, 23.434], [7.141, 8.072, 16.281], [7.754, 2.688, 18.299], [2.305, 0.406, 21.849], [9.291, 0.121, 19.74], [7.556, 9.532, 20.003], [0.553, 2.799, 18.704], [2.309, 4.401, 23.434], [2.319, 0.096, 19.748], [5.811, 2.934, 22.039], [0.527, 8.132, 18.435], [4.06, 5.693, 23.8], [0.557, 1.816, 22.332], [4.073, 8.501, 23.861], [5.784, 5.562, 19.781], [0.614, 6.814, 20.078], [5.812, 4.403, 23.428], [7.567, 8.502, 23.859], [5.818, 8.186, 22.038], [4.116, 8.18, 18.395], [9.468, 3.976, 18.165], [9.31, 5.662, 21.853], [2.311, 5.409, 19.701], [2.175, 1.448, 18.24], [9.32, 9.654, 23.43], [9.32, 8.184, 22.046], [0.526, 9.502, 19.954], [7.462, 2.668, 16.342], [5.809, 1.83, 18.386], [0.572, 8.499, 23.866], [0.562, 4.294, 20.097], [7.515, 8.124, 18.514], [3.837, 2.676, 18.296], [7.562, 1.818, 22.328], [5.82, 9.651, 23.429], [9.301, 6.783, 18.171], [3.963, 6.813, 20.16], [5.814, 0.409, 21.847], [7.558, 5.694, 23.806], [7.567, 7.069, 22.333], [4.064, 0.442, 23.803], [2.308, 2.93, 22.049], [9.316, 0.409, 21.843], [2.303, 5.658, 21.851], [3.127, 7.162, 11.914], [5.519, 7.444, 14.245], [2.297, 9.178, 18.215], [2.295, 6.67, 18.052], [0.561, 5.691, 23.811], [2.318, 9.652, 23.434], [0.548, 1.528, 20.26], [9.309, 2.936, 22.041], [7.128, 6.581, 13.534], [7.604, 6.809, 20.189], [5.069, 1.17, 15.64], [1.59, 9.215, 14.54], [9.088, 8.291, 15.627], [3.29, 1.412, 11.382], [2.283, 5.924, 13.209], [4.095, 9.561, 19.941], [6.559, 9.753, 12.474], [9.434, 1.467, 18.216], [1.934, 5.696, 16.264], [4.226, 4.328, 19.484], [5.808, 6.824, 18.282], [4.164, 2.763, 16.371], [8.961, 1.994, 15.268], [10.453, 1.264, 14.153]]}, "structure_after_r2SCAN": {"cell_angstrom": [10.5, 10.5, 29.0], "elements": "Si O Si O O O O O O Si O O Si O O O Si O O O Si O O O Si O O O O O Si O Si Si Si Si Si Si O O O O O Si Si O O O Si O O Si O Si Si O O Si O Si O O O O Si O O O O O Si O O O O Hf O O O O Hf O O Hf O Hf Hf O O O O O Hf O Hf O Hf O Hf Hf Hf O Hf O Hf O Hf O Hf O O Hf O O Hf O Hf O O O O O O Hf Hf Hf Hf O O O O Hf O O O O O O O O O Hf O O Hg O Hg Hg Hg O Hg O Hg O Hg O O O Hg O", "tags": "1101011001111011100000001111101011110001110010010010100110011011100100011222211212221212111121121112121222112221121122111211122112222222111122121111111111111111", "positions_angstrom": [[10.325, 1.908, 12.64], [1.952, 4.315, 18.212], [9.562, 9.841, 6.421], [10.404, 6.179, 10.857], [8.583, 8.67, 5.813], [1.139, 2.804, 12.279], [10.112, 0.775, 11.488], [3.155, 3.699, 7.976], [9.185, 4.072, 5.716], [5.147, 4.125, 11.154], [2.604, 9.876, 10.287], [-0.01, 8.717, 11.299], [8.236, 8.178, 9.392], [2.905, 9.26, 7.708], [4.294, 7.918, 9.665], [5.531, 3.5, 9.672], [2.916, 8.719, 9.24], [1.441, 1.63, 7.412], [7.373, 2.01, 5.895], [2.531, 6.176, 7.426], [7.741, 3.559, 6.347], [5.068, 5.57, 7.706], [2.299, 7.861, 5.485], [6.284, 1.317, 8.167], [3.166, 10.391, 11.727], [1.604, 2.922, 9.775], [9.74, 7.818, 8.937], [6.328, 3.529, 12.144], [8.45, 9.689, 12.8], [8.574, 0.166, 7.438], [5.524, 8.783, 15.541], [7.752, 3.458, 8.003], [4.055, 6.678, 10.716], [6.765, 2.623, 9.022], [7.82, 3.228, 11.507], [9.333, 9.857, 11.437], [7.122, 0.737, 6.911], [2.515, 6.272, 5.808], [0.587, 4.054, 7.431], [4.58, 9.726, 12.008], [8.911, 2.776, 12.594], [3.334, 5.544, 9.794], [2.121, 0.061, 5.508], [1.067, 1.28, 5.843], [8.835, 5.973, 11.283], [4.037, 5.784, 5.331], [10.129, 0.573, 5.508], [1.721, 7.649, 9.475], [3.575, 5.255, 8.26], [0.416, 9.106, 6.932], [8.349, 4.54, 10.735], [7.108, 8.424, 6.512], [2.117, 10.319, 12.951], [5.492, 5.781, 6.145], [1.964, 9.177, 6.382], [8.308, 9.633, 10.151], [5.779, 10.294, 14.962], [1.657, 3.068, 8.148], [7.347, 8.009, 8.071], [2.378, 2.769, 11.213], [7.875, 7.095, 10.558], [6.373, 9.893, 6.352], [5.33, 5.768, 11.239], [3.595, 3.836, 11.605], [0.294, 7.596, 10.148], [0.985, 2.749, 5.134], [1.237, 5.369, 5.26], [7.613, 2.128, 10.325], [6.233, 7.219, 5.879], [6.572, 4.59, 5.819], [0.334, 4.105, 5.831], [8.684, 6.041, 12.887], [0.403, 8.558, 16.085], [2.115, 8.513, 22.086], [0.352, 3.579, 23.901], [3.864, 7.399, 22.373], [5.61, 5.993, 21.887], [3.776, 1.889, 20.205], [1.296, 5.052, 14.647], [7.368, 0.772, 23.838], [5.613, 0.617, 19.772], [3.86, 3.583, 23.9], [0.359, 0.77, 23.844], [3.858, 2.148, 22.375], [4.174, 8.607, 16.4], [0.364, 7.396, 22.38], [9.082, 5.747, 19.661], [7.356, 3.582, 23.897], [7.472, 1.9, 20.179], [5.665, 9.747, 18.254], [9.076, 9.581, 18.183], [7.134, 4.689, 19.415], [9.107, 4.732, 23.474], [6.964, 8.389, 16.357], [7.569, 2.982, 18.321], [2.103, 0.736, 21.889], [9.104, 0.448, 19.786], [7.358, 9.867, 20.058], [0.357, 3.133, 18.741], [2.106, 4.731, 23.474], [2.121, 0.432, 19.787], [5.608, 3.264, 22.079], [0.343, 8.462, 18.49], [3.857, 6.023, 23.841], [0.354, 2.146, 22.372], [3.87, 8.831, 23.901], [5.583, 5.893, 19.823], [0.425, 7.144, 20.114], [5.609, 4.733, 23.468], [7.364, 8.832, 23.899], [5.615, 8.516, 22.078], [3.927, 8.519, 18.427], [9.255, 4.295, 18.197], [9.107, 5.992, 21.894], [2.111, 5.743, 19.74], [1.982, 1.78, 18.274], [9.117, 9.984, 23.47], [9.118, 8.514, 22.086], [0.334, 9.829, 20.004], [7.337, 2.719, 16.355], [5.616, 2.171, 18.442], [0.369, 8.829, 23.907], [0.352, 4.626, 20.128], [7.311, 8.461, 18.576], [3.64, 3.01, 18.342], [7.36, 2.148, 22.368], [5.617, 9.981, 23.47], [9.106, 7.104, 18.212], [3.753, 7.152, 20.193], [5.612, 0.739, 21.887], [7.355, 6.024, 23.846], [7.364, 7.399, 22.374], [3.861, 0.772, 23.843], [2.105, 3.26, 22.089], [9.113, 0.739, 21.883], [2.1, 5.988, 21.891], [3.134, 7.196, 11.909], [5.419, 7.724, 14.298], [2.099, 9.516, 18.254], [2.099, 7.004, 18.078], [0.358, 6.021, 23.851], [2.116, 9.982, 23.475], [0.355, 1.859, 20.297], [9.106, 3.266, 22.081], [7.012, 6.831, 13.578], [7.402, 7.133, 20.231], [4.943, 1.466, 15.716], [1.384, 9.44, 14.547], [8.903, 8.541, 15.737], [3.282, 1.466, 11.376], [2.237, 6.047, 13.243], [3.9, 9.898, 19.975], [6.469, 9.88, 12.459], [9.261, 1.782, 18.256], [1.777, 6.024, 16.295], [4.03, 4.671, 19.511], [5.606, 7.164, 18.331], [4.023, 3.068, 16.43], [8.836, 2.036, 15.282], [10.363, 1.346, 14.164]]}, "run_times": ["melt and quench of 2 cells with the learned potential PET-MAD, 64 runs (160 atoms): 2,447 to 7,797 s each on 4 vCPUs (AMD EPYC, Intel Xeon).", "r²SCAN relaxation, 121 runs (160 atoms): 114 to 1,939 s each on 16 vCPUs (AMD EPYC, Intel Xeon).", "HSE06 single point, 3 runs (160 atoms): 553 to 1,151 s each on 16 vCPUs (AMD EPYC, Intel Xeon)."]}